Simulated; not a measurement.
{"film": "amorphous SiO₂", "guest": "Ta", "charge": "+1", "method": "Plane-wave PAW DFT in our DFT code, at Γ, in fixed periodic cells with one added atom of the guest. Many starts were proposed by a learned potential, and r²SCAN found every structure here, with a cutoff of 330 eV, coarse grids and a held total spin. Energies are single points at those structures, with a free spin and the program's search for lower electronic states, in r²SCAN, r²SCAN+rVV10 and PBEsol at 570 eV, and in HSE06 and DD-PBE0 at 510 eV. (The cutoffs are smooth, and the program's warnings quote their upper ends, 10% higher.) Another method may prefer another site, spin or path than r²SCAN's. DD-PBE0 is PBE0 with 1/ε∞ of exact exchange, here 0.47. A full shell with a wide gap was tested for a magnetic state only in r²SCAN. There is no spin–orbit coupling, and no thermal or zero-point term. A cell's highest filled and lowest empty Kohn–Sham levels are given where they lie at the guest, shifted for its images, which can put them outside the gap.", "cells": "The film is modelled by 6 periodic cells, with no surface, which were chosen from 12 for a low energy, a wide gap and few dangling bonds. First the learned potential PET-MAD-S 1.6 quenched them from the melt at a median rate of about 80 K/ps, with springs to keep hot anions from pairing. r²SCAN, in an earlier build of our DFT code, then aged each by keeping whichever of over 100 local disturbances lowered it, and r²SCAN+rVV10 relaxed it to zero stress. This record uses 4 of them.", "check_against_measurements": "This missed its check. In SiO₂, r²SCAN's barriers of Na⁺ and Cu⁺ are 32% and 19% under those from transit times in thermal oxide: 0.66 eV (Stagg, Appl. Phys. Lett., 1977) and 0.93 ± 0.2 eV (Shacham-Diamand et al., J. Electrochem. Soc., 1993, where the charge is our assumption). Ag⁺'s and Cs⁺'s are 56% and 35% under measurements that may include an ion's injection or its release from a trap.", "known_errors": "Cells' barriers scatter by a median 21% of their mean. A missed chain leaves a barrier too high, and a missed site too low. Searched twice as hard from another seed, 11 barriers under 2.8 eV moved by a mean of 7% (37% at worst). Higher ones are usually too high: 11 moved by a mean of 12% (39% at worst), mostly downwards. The RPA, at r²SCAN's structures, differed from 113 full shells' barriers by a mean of 4%, and VASP's r²SCAN from 14 barriers by 1%. In cells four times as large, 9 barriers at charge +1 moved by a mean of 1.4%, and 3 other saddles weren't found again. Real films have rarer and deeper traps, and other defects, than a few small cells do.", "film_alone": {"atoms_in_a_cell": {"O": 72, "Si": 36}, "density_g_per_cm3": 2.24, "r²SCAN_permittivity_at_Γ_as_a_median_of_three_cells": {"static": 3.82, "optical": 2.14}, "gap_at_Γ_eV": {"r²SCAN": 6.39, "r²SCAN+rVV10": 6.27, "PBEsol": 5.66, "HSE06": 7.5, "DD-PBE0": 10.58}}, "definitions": "A cell's barrier is the highest top on the lowest chain of hops found that takes the guest from its lowest site to a site at least 10 Å away, and counts from the lowest site. The search, in r²SCAN, pulled the guest from the low sites in many directions, ran elastic bands between some of them, converged the saddles that mattered, and relaxed to both sides of each. The other methods were run only at the first site and r²SCAN's one or two highest tops, so they can miss their own highest. It's that atom's own barrier, with no field and no other defect. The charge is the whole cell's, and the barrier has no correction for its images. The film's strain energy is that of its atoms as they stand, with the guest taken away, over the untouched film. Its lasting change compares the last site with the first, each emptied and relaxed. Two of the film's atoms count as bonded up to 0.33 Å over their covalent radii's sum, unless both are Si, Ge, B or P and they share two or more N, O or C neighbours. A bond is listed as broken or made only if their distance also changes by over 0.5 Å, and a metal's contacts with metals, Si or Ge aren't listed.", "this_charge's_mean_energy_over_the_stablest_at_mid-gap_eV": {"r²SCAN": 0.0, "HSE06": 0.0}, "mean_barrier_eV": {"r²SCAN": 3.61, "r²SCAN+rVV10": 3.58, "PBEsol": 3.62, "HSE06": 3.64, "DD-PBE0": 3.64}, "methods_spread_percent_of_r²SCAN's": 2, "methods_agree_on_the_cells'_order": false, "rates": {"about": "log₁₀ of the rate a second of such a move, from each method's mean barrier, with an assumed prefactor of 10¹³ a second, no field, and the film and the charge unchanged. An error of 0.2 eV is 1.5 powers of ten at 400 °C.", "100 °C": {"r²SCAN": -35.8, "r²SCAN+rVV10": -35.4, "PBEsol": -35.9, "HSE06": -36.2, "DD-PBE0": -36.2, "r²SCAN's_slowest_and_fastest_cells": [-41.7, -31.0]}, "400 °C": {"r²SCAN": -14.0, "r²SCAN+rVV10": -13.8, "PBEsol": -14.1, "HSE06": -14.3, "DD-PBE0": -14.3, "r²SCAN's_slowest_and_fastest_cells": [-17.3, -11.4]}}, "by_cell": {"cell 1": {"search": "470 pulls (157 of them drawing together atoms of the film that had lost a bond) and 21 bands met 240 sites and 34 converged saddles, in 17,763 force calls, of which the last 7,587 gained little or nothing.", "barrier_eV": {"r²SCAN": 3.26, "r²SCAN+rVV10": 3.22, "PBEsol": 2.97, "HSE06": 3.28, "DD-PBE0": 3.54}, "r²SCAN": {"lowest_site": {"film's_bonds_changed": {"broken": {"Si–O": 2}}, "neighbours_Å": "O 1.88, O 1.88, O 2.12, Si 2.60, Si 2.61", "guest's_Bader_charge_e": 1.91, "cell's_moment_μB": 0, "highest_filled_level": {"over_the_film's_valence_edge_eV": 0.9, "share_on_the_guest": 0.37}, "lowest_empty_level": {"over_the_film's_valence_edge_eV": 3.47, "share_on_the_guest": 0.54}, "film's_strain_energy_eV": 9.79, "atoms_within_3.6_Å_of_the_guest_xyz": "O -1.29 0.95 -0.98; O 1.77 -0.60 0.24; O -1.29 -0.50 1.61; Si 0.39 -1.88 -1.76; Si 1.47 2.15 -0.19; Si -2.73 -1.25 1.02; Si 3.20 0.02 -0.32; O -0.35 1.51 2.83; Si -2.92 0.86 -1.14; Si -0.76 0.01 3.19; O 0.98 3.02 1.07; O -3.39 -0.25 -0.05; O 3.03 1.61 -0.03; O 1.43 -2.98 -1.10; O -2.26 -2.63 0.36; O -1.01 -2.69 -1.98; O 1.17 -1.29 -3.06; O 0.50 -0.92 3.39"}, "highest_top": {"distance_from_the_lowest_site_Å": 9.0, "film's_bonds_changed_since_then": {"broken": {"Si–O": 1}, "made": {"Si–O": 2}}, "guest's_Bader_charge_e": 1.5, "cell's_moment_μB": 0.0, "guest's_Hirshfeld_moment_μB": 0.02, "highest_filled_level": {"over_the_film's_valence_edge_eV": 1.36, "share_on_the_guest": 0.4}, "lowest_empty_level": {"over_the_film's_valence_edge_eV": 2.94, "share_on_the_guest": 0.72}, "film's_strain_energy_eV": 8.58}, "hops": [{"top_eV": 2.29, "neighbours_at_the_top_Å": "O 1.86, O 2.16, O 2.37, Si 2.46, O 2.69, O 2.83", "next_site_eV": 1.35, "neighbours_there_Å": "O 1.84, O 1.87, O 2.14, O 2.38, Si 2.49, Si 2.72", "guest_moves_Å": 2.4, "film's_largest_move_Å": 1.5, "lesser_sites_passed": 2}, {"top_eV": 2.45, "next_site_eV": 0.73, "guest_moves_Å": 3.6, "film's_largest_move_Å": 1.3, "lesser_sites_passed": 2}, {"top_eV": 2.3, "neighbours_at_the_top_Å": "O 1.81, O 2.26, Si 2.47, O 2.75, O 2.88, O 2.95", "next_site_eV": 1.63, "neighbours_there_Å": "O 1.84, O 2.05, O 2.23, O 2.23, Si 2.48, O 2.54, Si 2.66", "guest_moves_Å": 3.4, "film's_largest_move_Å": 1.4, "lesser_sites_passed": 4}, {"top_eV": 3.26, "next_site_eV": 2.04, "neighbours_there_Å": "O 1.85, O 2.05, O 2.19, O 2.30, Si 2.59", "guest_moves_Å": 0.5, "film's_largest_move_Å": 1.4}, {"top_eV": 3.05, "neighbours_at_the_top_Å": "O 2.02, O 2.03, O 2.15, O 2.25, Si 2.56", "next_site_eV": 0.78, "neighbours_there_Å": "O 1.84, O 1.86, O 1.93, Si 2.60, Si 2.71", "guest_moves_Å": 1.7, "film's_largest_move_Å": 1.8, "lesser_sites_passed": 3}, {"top_eV": 3.01, "neighbours_at_the_top_Å": "O 1.82, O 2.36, O 2.39, O 2.40, Si 2.48, O 2.92", "next_site_eV": 2.6, "neighbours_there_Å": "O 1.84, O 2.12, O 2.39, O 2.49, Si 2.58", "guest_moves_Å": 2.8, "film's_largest_move_Å": 2.4, "lesser_sites_passed": 5}], "film's_bonds_changed_at_the_end": {"broken": {"Si–O": 1}, "made": {"Si–O": 2}}, "lasting_change_in_the_film_eV": 0.0}}, "cell 2": {"search": "8 paths that a learned potential proposed, 608 pulls (99 of them drawing together atoms of the film that had lost a bond) and 32 bands met 341 sites and 57 converged saddles, in 28,549 force calls, of which the last 7,761 gained little or nothing.", "barrier_eV": {"r²SCAN": 3.67, "r²SCAN+rVV10": 3.65, "PBEsol": 3.96, "HSE06": 3.67, "DD-PBE0": 3.51}, "r²SCAN": {"lowest_site": {"film's_bonds_changed": {"broken": {"Si–O": 2}}, "neighbours_Å": "O 1.87, O 1.90, O 2.10, Si 2.43", "guest's_Bader_charge_e": 2.04, "cell's_moment_μB": 2.0, "guest's_Hirshfeld_moment_μB": 1.12, "highest_filled_level": {"over_the_film's_valence_edge_eV": 2.29, "share_on_the_guest": 0.34}, "lowest_empty_level": {"over_the_film's_valence_edge_eV": 3.62, "share_on_the_guest": 0.5}, "film's_strain_energy_eV": 9.48, "atoms_within_3.6_Å_of_the_guest_xyz": "O 1.04 -1.28 0.90; O -0.50 1.63 0.84; O -1.85 -0.70 -0.70; Si 1.13 0.43 -2.11; Si -1.85 2.47 0.46; O -2.31 1.89 -1.01; Si -2.64 0.48 -1.70; Si 2.14 -1.33 2.09; Si -2.64 -2.06 -0.03; O -1.66 -2.79 1.02; O 2.78 0.17 2.16"}, "highest_top": {"distance_from_the_lowest_site_Å": 5.5, "film's_bonds_changed_since_then": {"made": {"Si–O": 2}}, "neighbours_Å": "O 2.07, O 2.89", "guest's_Bader_charge_e": 0.89, "cell's_moment_μB": 2.0, "guest's_Hirshfeld_moment_μB": 1.74, "highest_filled_level": {"over_the_film's_valence_edge_eV": 1.88, "share_on_the_guest": 0.82}, "lowest_empty_level": {"over_the_film's_valence_edge_eV": 3.28, "share_on_the_guest": 0.85}, "film's_strain_energy_eV": 0.69}, "hops": [{"top_eV": 2.3, "neighbours_at_the_top_Å": "O 1.86, O 2.20, Si 2.42, O 2.46, O 2.48", "next_site_eV": 0.9, "neighbours_there_Å": "O 1.87, O 2.26, O 2.31, Si 2.62, O 2.73, O 2.83", "guest_moves_Å": 3.0, "film's_largest_move_Å": 1.3, "lesser_sites_passed": 3}, {"top_eV": 3.55, "next_site_eV": 2.33, "neighbours_there_Å": "O 2.21, O 2.37, O 2.38", "guest_moves_Å": 4.9, "film's_largest_move_Å": 1.4, "lesser_sites_passed": 2}, {"top_eV": 3.67, "neighbours_at_the_top_Å": "O 2.07, O 2.89", "next_site_eV": 1.44, "neighbours_there_Å": "O 1.91, O 2.22, O 2.33, Si 2.54, O 2.78", "guest_moves_Å": 5.8, "film's_largest_move_Å": 1.0, "lesser_sites_passed": 3}, {"top_eV": 2.73, "neighbours_at_the_top_Å": "O 1.93, O 2.18, Si 2.51, O 2.79", "next_site_eV": 1.2, "neighbours_there_Å": "O 1.84, O 2.24, O 2.42, O 2.48, Si 2.67", "guest_moves_Å": 3.6, "film's_largest_move_Å": 1.1, "lesser_sites_passed": 2}, {"top_eV": 2.93, "neighbours_at_the_top_Å": "O 2.19, O 2.29, O 2.32, O 2.61", "next_site_eV": 0.53, "neighbours_there_Å": "O 1.89, O 2.23, O 2.41, O 2.47, Si 2.63", "guest_moves_Å": 1.5, "film's_largest_move_Å": 1.9}, {"top_eV": 2.89, "neighbours_at_the_top_Å": "O 1.87, O 2.15, O 2.17, O 2.39, O 2.40, Si 2.54", "next_site_eV": 2.59, "neighbours_there_Å": "O 1.90, O 1.93, O 2.31, O 2.39, O 2.48, Si 2.54", "guest_moves_Å": 1.7, "film's_largest_move_Å": 0.8, "lesser_sites_passed": 1}], "film's_bonds_changed_at_the_end": {"broken": {"Si–O": 2}, "made": {"Si–O": 2}}, "lasting_change_in_the_film_eV": 0.0}}, "cell 3": {"search": "666 pulls (217 of them drawing together atoms of the film that had lost a bond) and 13 bands met 389 sites and 41 converged saddles, in 27,898 force calls, of which the last 7,620 gained little or nothing.", "barrier_eV": {"r²SCAN": 3.46, "r²SCAN+rVV10": 3.46, "PBEsol": 3.39, "HSE06": 3.52, "DD-PBE0": 3.42}, "r²SCAN": {"lowest_site": {"film's_bonds_changed": {"broken": {"Si–O": 3}}, "neighbours_Å": "O 1.87, O 1.88, O 1.90, O 2.13, O 2.83", "guest's_Bader_charge_e": 2.44, "cell's_moment_μB": 0, "highest_filled_level": {"over_the_film's_valence_edge_eV": 1.96, "share_on_the_guest": 0.3}, "lowest_empty_level": {"over_the_film's_valence_edge_eV": 3.92, "share_on_the_guest": 0.32}, "film's_strain_energy_eV": 13.88}, "highest_top": {"distance_from_the_lowest_site_Å": 3.2, "film's_bonds_changed_since_then": {"broken": {"Si–O": 1}, "made": {"Si–O": 3}}, "neighbours_Å": "O 1.80, O 2.20, O 2.38, O 2.44, Si 2.52, O 2.69", "guest's_Bader_charge_e": 1.68, "cell's_moment_μB": 0.0, "guest's_Hirshfeld_moment_μB": 0.21, "highest_filled_level": {"over_the_film's_valence_edge_eV": 2.26, "share_on_the_guest": 0.48}, "lowest_empty_level": {"over_the_film's_valence_edge_eV": 3.84, "share_on_the_guest": 0.45}, "film's_strain_energy_eV": 8.56, "atoms_within_3.6_Å_of_the_guest_xyz": "O -0.41 0.00 1.75; O -1.45 -0.12 -1.66; O 0.91 1.38 -1.70; O 2.41 -0.16 -0.33; Si -0.62 -2.44 0.08; O 0.89 -0.98 -2.35; Si -2.48 0.98 -0.67; Si 2.00 0.15 -1.89; Si -0.74 -1.40 -2.49; O -2.63 1.20 0.94; O -0.88 -2.69 -1.56; Si -1.08 -0.01 3.25; O -2.07 -2.76 0.77; O 1.84 1.95 2.37; O -2.30 2.50 -1.15"}, "hops": [{"top_is": "the highest point of a pull or a band, as no saddle converged", "neighbours_at_the_top_Å": "O 1.88, O 1.89, O 2.12, O 2.15, O 2.16, Si 2.42, O 2.91", "guest_moves_Å": 1.6, "film's_largest_move_Å": 2.2, "lesser_sites_passed": 3}, {"neighbours_at_the_top_Å": "O 1.80, O 2.20, O 2.38, O 2.44, Si 2.52, O 2.69", "guest_moves_Å": 3.6, "film's_largest_move_Å": 1.4, "lesser_sites_passed": 7}, {"top_is": "the highest point of a pull or a band, as no saddle converged", "neighbours_at_the_top_Å": "O 1.84, O 2.05, O 2.23, Si 2.43, Si 2.47, O 2.66", "neighbours_there_Å": "O 1.93, O 1.98, O 2.25, O 2.29, Si 2.38, O 2.42", "guest_moves_Å": 2.4, "film's_largest_move_Å": 1.3}, {"top_is": "the highest point of a pull or a band, as no saddle converged", "neighbours_at_the_top_Å": "O 1.87, O 1.87, O 2.40, Si 2.41", "neighbours_there_Å": "O 1.91, O 1.96, O 2.17, Si 2.38, O 2.39, O 2.60", "guest_moves_Å": 3.0, "film's_largest_move_Å": 1.2, "lesser_sites_passed": 2}, {"neighbours_at_the_top_Å": "O 2.02, O 2.21, O 2.21, O 2.26, O 2.38, Si 2.48", "neighbours_there_Å": "O 1.88, O 1.90, O 2.10, Si 2.61, Si 2.62, O 2.74", "guest_moves_Å": 5.3, "film's_largest_move_Å": 1.6, "lesser_sites_passed": 10}, {"neighbours_at_the_top_Å": "O 1.90, O 1.92, O 2.13, Si 2.49", "neighbours_there_Å": "O 1.90, O 1.90, O 2.08, Si 2.50", "guest_moves_Å": 0.5, "film's_largest_move_Å": 1.8}], "film's_bonds_changed_at_the_end": {"broken": {"Si–O": 2}, "made": {"Si–O": 4}}, "lasting_change_in_the_film_eV": -3.93}}, "cell 4": {"search": "535 pulls (198 of them drawing together atoms of the film that had lost a bond) and 20 bands met 347 sites and 29 converged saddles, in 26,072 force calls, of which the last 8,197 gained little or nothing.", "barrier_eV": {"r²SCAN": 4.05, "r²SCAN+rVV10": 4.01, "PBEsol": 4.15, "HSE06": 4.09, "DD-PBE0": 4.07}, "r²SCAN": {"lowest_site": {"film's_bonds_changed": {"broken": {"Si–O": 3}}, "neighbours_Å": "O 1.86, O 1.88, O 1.89, Si 2.65, Si 2.67", "guest's_Bader_charge_e": 2.41, "cell's_moment_μB": 0, "highest_filled_level": {"over_the_film's_valence_edge_eV": 0.55, "share_on_the_guest": 0.25}, "lowest_empty_level": {"over_the_film's_valence_edge_eV": 3.09, "share_on_the_guest": 0.38}, "film's_strain_energy_eV": 14.66}, "highest_top": {"distance_from_the_lowest_site_Å": 4.1, "film's_bonds_changed_since_then": {"broken": {"Si–O": 1}, "made": {"Si–O": 4}}, "neighbours_Å": "O 1.82, O 2.19, O 2.37, Si 2.59, O 2.65", "guest's_Bader_charge_e": 1.6, "cell's_moment_μB": 2.0, "guest's_Hirshfeld_moment_μB": 1.58, "highest_filled_level": {"over_the_film's_valence_edge_eV": 2.83, "share_on_the_guest": 0.65}, "lowest_empty_level": {"over_the_film's_valence_edge_eV": 4.11, "share_on_the_guest": 0.67}, "film's_strain_energy_eV": 8.86, "atoms_within_3.6_Å_of_the_guest_xyz": "O 0.47 1.73 -0.32; O -1.22 0.64 1.71; O -1.84 -1.46 0.33; Si -0.66 0.11 -2.50; O 0.32 -2.23 1.39; Si -2.56 -0.28 1.25; Si -0.97 -2.81 0.65; O 0.83 -0.39 -3.04; Si 0.11 3.30 -0.01; Si -1.43 2.18 2.36; O -3.53 0.48 0.28; O -0.58 3.22 1.47"}, "hops": [{"top_eV": 4.0, "top_is": "the highest point of a pull or a band, as no saddle converged", "neighbours_at_the_top_Å": "O 1.93, O 1.95, O 2.17, O 2.27, O 2.64, O 2.75, Si 2.88", "next_site_eV": 0.51, "neighbours_there_Å": "O 1.85, O 1.88, O 1.92, O 2.29, Si 2.79", "guest_moves_Å": 2.3, "film's_largest_move_Å": 3.4, "lesser_sites_passed": 1}, {"top_eV": 2.86, "top_is": "the highest point of a pull or a band, as no saddle converged", "neighbours_at_the_top_Å": "O 1.87, O 1.92, O 1.99, O 2.22, Si 2.44, O 2.91", "next_site_eV": 0.84, "neighbours_there_Å": "O 1.87, O 1.88, O 1.92, O 2.12", "guest_moves_Å": 1.0, "film's_largest_move_Å": 0.7}, {"top_eV": 3.92, "top_is": "the highest point of a pull or a band, as no saddle converged", "neighbours_at_the_top_Å": "O 1.94, Si 2.23, O 2.27, O 2.29, O 2.36, O 2.85", "next_site_eV": 1.55, "neighbours_there_Å": "O 1.81, O 1.90, O 2.29, Si 2.38", "guest_moves_Å": 1.5, "film's_largest_move_Å": 1.8, "lesser_sites_passed": 6}, {"top_eV": 4.05, "neighbours_at_the_top_Å": "O 1.82, O 2.19, O 2.37, Si 2.59, O 2.65", "next_site_eV": 0.87, "neighbours_there_Å": "O 1.82, O 1.85, O 1.94, O 2.21, Si 2.77", "guest_moves_Å": 5.6, "film's_largest_move_Å": 2.2, "lesser_sites_passed": 7}, {"top_eV": 3.92, "top_is": "the highest point of a pull or a band, as no saddle converged", "neighbours_at_the_top_Å": "O 1.88, O 1.91, O 1.95", "next_site_eV": 0.06, "neighbours_there_Å": "O 1.84, O 1.84, O 1.96, O 2.19, O 2.35, Si 2.51", "guest_moves_Å": 3.4, "film's_largest_move_Å": 5.1, "lesser_sites_passed": 4}, {"top_eV": 2.7, "neighbours_at_the_top_Å": "O 1.85, O 1.89, O 2.14, O 2.28", "next_site_eV": 2.24, "neighbours_there_Å": "O 1.87, O 1.99, O 2.17, O 2.21, O 2.38, O 2.49, Si 2.62", "guest_moves_Å": 2.0, "film's_largest_move_Å": 1.5}], "film's_bonds_changed_at_the_end": {"broken": {"Si–O": 2}, "made": {"Si–O": 3}}, "lasting_change_in_the_film_eV": 6.94}}}, "doubts": ["Some of these results are doubtful; see the notes after them."], "notes_on_the_results": {"doubts": ["In the single step over the highest top in cell 1, one of the film's atoms moves 1.4 Å, and the guest only 0.5 Å. That may be what frees the guest, or a lower chain may avoid it.", "At the highest top in cell 2, the state in PBEsol, HSE06 and DD-PBE0 has a moment of about 4 μB, but the structure was found with 2.", "At the highest top in cell 2, the program questions the state or energy in PBEsol, HSE06 and DD-PBE0 (changed_orbitals).", "At the highest top in cell 4, the state in r²SCAN, r²SCAN+rVV10, PBEsol, HSE06 and DD-PBE0 has a moment of about 2 μB, but the structure was found with 0.", "In cell 4 the single points put the barrier far from the search's own, so an electronic state probably differs.", "In cell 4 the guest leaves the film damaged, so a lower way probably exists, which may be a collective one."]}, "run_times": ["further relaxations at one charge, in r²SCAN at the searches' cutoff, in our DFT code, 3 runs (109 atoms): 103 to 159 s each on one H100.", "a stretch of the search for hops, in r²SCAN at the searches' cutoff, in our DFT code, 9 runs (109 atoms): 396 to 4,264 s each on one H100.", "searches for saddles and their ends with a learned potential, and not DFT, 8 runs (109 atoms): 756 to 1,052 s each on one shared H100.", "bands that could complete a lower chain, in r²SCAN at the searches' cutoff, in our DFT code, 2 runs (109 atoms): 57 to 94 s each on one H100.", "single points in r²SCAN, with the search for lower states, in our DFT code, 14 runs (108 to 109 atoms): 69 to 1,947 s each on 8 vCPUs (AMD EPYC 9755).", "single points in r²SCAN, then r²SCAN+rVV10, then PBEsol, with the search for lower states, in our DFT code, 11 runs (109 atoms): 355 to 1,123 s each on 8 vCPUs (AMD EPYC 9755).", "single points in HSE06, then DD-PBE0, with the search for lower states, in our DFT code, 11 runs (109 atoms): 37 to 88 s each on one H100.", "relaxations of the film with the guest taken out, in r²SCAN at the searches' cutoff, in our DFT code, 4 runs (108 atoms): 270 to 355 s each on 4 vCPUs (AMD EPYC 9755).", "saddles from proposed paths, in r²SCAN at the searches' cutoff, in our DFT code (109 atoms): 578 s on one H100.", "further relaxations at one charge, in r²SCAN, in our DFT code, with no result as it stopped with an error: 10 s on one H100.", "further relaxations at one charge, in r²SCAN at the searches' cutoff, in our DFT code (109 atoms): 1,378 s on 16 vCPUs (Intel Xeon 6975P-C)."]}